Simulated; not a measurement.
{"series": "Core levels of the products of the adsorption of the chlorosilanes on bare monoclinic HfO₂(-111)", "what_changes": "the number of Cl", "about": "These values are gathered from the members' own records, and the series may have further members that aren't given here. A pair of members is compared in the methods that have both. The methods disagree on it if two put it in opposite orders, each by more than any stated margin, and it's otherwise too close to tell if one is within that margin. Signs are counted likewise. A percentage is null where the mean size is within the margin. Agreement between methods doesn't show that they're right.", "quantities": [{"quantity": "Si 2p3/2 binding energy from the clean face's vacuum level, in eV", "methods_and_checks": ["Plane-wave PAW DFT in VASP 6.6.1, as the difference of total energies with and without a core hole, corrected on a surface for the hole's periodic images. Each functional takes the same structure, which r²SCAN+rVV10 in our DFT code relaxed, mostly from a learned potential's proposal. Each element's binding energies are tied to one measured line, so the functionals' agreement on their size shows little, and it's their changes between members that test them. The runs have a frozen core, and on our test molecules r²SCAN's 2p shifts of Al, Si, P and S were on average 6 to 7% larger than all-electron PySCF's, by up to 0.6 eV, and some metals' were off by as large a share or more. A small shift whose initial- and final-state parts nearly cancel can be off by a larger one. A member with unlike atoms of an element gives the sort that its note names. Unless the quantity names an element, that atom can be of another element from one member to the next, as the one that binds comes first. Outside metals each face has its own zero, its vacuum level, so a change of binding energy between faces includes that of their potentials, and spectra wouldn't show it as it stands. Members can differ in their site and coverage, and their own records have the known errors."], "members": [{"member": "SiH4", "note": "2p3/2 of Si in SiH3, bonded to 3 H, and to O of the surface; its sort is unchecked against measurements", "r²SCAN": 105.84, "HSE06": 105.88, "PBEsol": 105.77}, {"member": "SiH3Cl", "note": "2p3/2 of Si in SiH3, bonded to 3 H, and to O of the surface; its sort is unchecked against measurements", "r²SCAN": 106.58, "HSE06": 106.63, "PBEsol": 106.48}, {"member": "SiCl4", "note": "2p3/2 of Si in Cl3Si, bonded to 3 Cl, and to O of the surface; its sort is unchecked against measurements", "r²SCAN": 109.03, "HSE06": 109.13, "PBEsol": 108.78}], "agreement": {"margin": 0.1, "all methods": {"on_each_member's_sign": {"agree": 3, "disagree": 0}, "on_each_pair's_order": {"agree": 3, "disagree": 0}}, "HSE06 against r²SCAN": {"on_each_member's_sign": {"agree": 3, "disagree": 0}, "on_each_pair's_order": {"agree": 3, "disagree": 0}, "mean_difference": 0.0633, "mean_absolute_difference_as_percent_of_the_mean_size": 0.1, "mean_absolute_difference_in_changes_between_members_as_percent_of_their_mean_size": 1.9}, "PBEsol against r²SCAN": {"on_each_member's_sign": {"agree": 3, "disagree": 0}, "on_each_pair's_order": {"agree": 3, "disagree": 0}, "mean_difference": -0.14, "mean_absolute_difference_as_percent_of_the_mean_size": 0.1, "mean_absolute_difference_in_changes_between_members_as_percent_of_their_mean_size": 5.6}}}, {"quantity": "shift of the named atom's line from the free molecule's, in eV", "methods_and_checks": ["Plane-wave PAW DFT in VASP 6.6.1, as the difference of total energies with and without a core hole, corrected on a surface for the hole's periodic images. Each functional takes the same structure, which r²SCAN+rVV10 in our DFT code relaxed, mostly from a learned potential's proposal. Each element's binding energies are tied to one measured line, so the functionals' agreement on their size shows little, and it's their changes between members that test them. The runs have a frozen core, and on our test molecules r²SCAN's 2p shifts of Al, Si, P and S were on average 6 to 7% larger than all-electron PySCF's, by up to 0.6 eV, and some metals' were off by as large a share or more. A small shift whose initial- and final-state parts nearly cancel can be off by a larger one. A member with unlike atoms of an element gives the sort that its note names. Unless the quantity names an element, that atom can be of another element from one member to the next, as the one that binds comes first. Outside metals each face has its own zero, its vacuum level, so a change of binding energy between faces includes that of their potentials, and spectra wouldn't show it as it stands. Members can differ in their site and coverage, and their own records have the known errors."], "members": [{"member": "SiH4", "note": "2p3/2 of Si in SiH3, bonded to 3 H, and to O of the surface; counted from free SiH4's Si bonded to 4 H; its sort is unchecked against measurements", "r²SCAN": -1.26, "HSE06": -1.22, "PBEsol": -1.33}, {"member": "SiH3Cl", "note": "2p3/2 of Si in SiH3, bonded to 3 H, and to O of the surface; counted from free SiH3Cl's Si bonded to 3 H and Cl; its sort is unchecked against measurements", "r²SCAN": -1.47, "HSE06": -1.43, "PBEsol": -1.51}, {"member": "SiCl4", "note": "2p3/2 of Si in Cl3Si, bonded to 3 Cl, and to O of the surface; counted from free SiCl4's Si bonded to 4 Cl; its sort is unchecked against measurements", "r²SCAN": -1.17, "HSE06": -1.15, "PBEsol": -1.2}], "agreement": {"margin": 0.1, "all methods": {"on_each_member's_sign": {"agree": 3, "disagree": 0}, "on_each_pair's_order": {"agree": 2, "disagree": 0, "too_close_to_tell": 1}}, "HSE06 against r²SCAN": {"on_each_member's_sign": {"agree": 3, "disagree": 0}, "on_each_pair's_order": {"agree": 2, "disagree": 0, "too_close_to_tell": 1}, "mean_difference": 0.0333, "mean_absolute_difference_as_percent_of_the_mean_size": 2.6, "mean_absolute_difference_in_changes_between_members_as_percent_of_their_mean_size": 6.7}, "PBEsol against r²SCAN": {"on_each_member's_sign": {"agree": 3, "disagree": 0}, "on_each_pair's_order": {"agree": 2, "disagree": 0, "too_close_to_tell": 1}, "mean_difference": -0.0467, "mean_absolute_difference_as_percent_of_the_mean_size": 3.6, "mean_absolute_difference_in_changes_between_members_as_percent_of_their_mean_size": 13.3}}}, {"quantity": "shift from the substrate's own line, of a surface atom that the species has changed, in eV", "methods_and_checks": ["Plane-wave PAW DFT in VASP 6.6.1, as the difference of total energies with and without a core hole, corrected on a surface for the hole's periodic images. Each functional takes the same structure, which r²SCAN+rVV10 in our DFT code relaxed, mostly from a learned potential's proposal. Each element's binding energies are tied to one measured line, so the functionals' agreement on their size shows little, and it's their changes between members that test them. The runs have a frozen core, and on our test molecules r²SCAN's 2p shifts of Al, Si, P and S were on average 6 to 7% larger than all-electron PySCF's, by up to 0.6 eV, and some metals' were off by as large a share or more. A small shift whose initial- and final-state parts nearly cancel can be off by a larger one. A member with unlike atoms of an element gives the sort that its note names. Unless the quantity names an element, that atom can be of another element from one member to the next, as the one that binds comes first. Outside metals each face has its own zero, its vacuum level, so a change of binding energy between faces includes that of their potentials, and spectra wouldn't show it as it stands. Members can differ in their site and coverage, and their own records have the known errors."], "members": [{"member": "SiH4", "note": "1s of surface O bonded to 2 Hf, and to Si of the species; its sort is unchecked against measurements", "r²SCAN": 0.44, "HSE06": 0.4, "PBEsol": 0.38}, {"member": "SiH3Cl", "note": "4f7/2 of surface Hf bonded to 6 O, and to Cl of the species; its sort is unchecked against measurements", "r²SCAN": 0.15, "HSE06": 0.16, "PBEsol": 0.14}, {"member": "SiCl4", "note": "4f7/2 of surface Hf bonded to 6 O, and to Cl of the species; its sort is unchecked against measurements", "r²SCAN": 0.13, "HSE06": 0.13, "PBEsol": 0.11}], "agreement": {"margin": 0.1, "all methods": {"on_each_member's_sign": {"agree": 3, "disagree": 0}, "on_each_pair's_order": {"agree": 2, "disagree": 0, "too_close_to_tell": 1}}, "HSE06 against r²SCAN": {"on_each_member's_sign": {"agree": 3, "disagree": 0}, "on_each_pair's_order": {"agree": 2, "disagree": 0, "too_close_to_tell": 1}, "mean_difference": -0.01, "mean_absolute_difference_as_percent_of_the_mean_size": 6.9, "mean_absolute_difference_in_changes_between_members_as_percent_of_their_mean_size": 16.1}, "PBEsol against r²SCAN": {"on_each_member's_sign": {"agree": 3, "disagree": 0}, "on_each_pair's_order": {"agree": 2, "disagree": 0, "too_close_to_tell": 1}, "mean_difference": -0.03, "mean_absolute_difference_as_percent_of_the_mean_size": 12.5, "mean_absolute_difference_in_changes_between_members_as_percent_of_their_mean_size": 16.1}}}, {"quantity": "Cl 2p3/2 binding energy from the clean face's vacuum level, in eV", "methods_and_checks": ["Plane-wave PAW DFT in VASP 6.6.1, as the difference of total energies with and without a core hole, corrected on a surface for the hole's periodic images. Each functional takes the same structure, which r²SCAN+rVV10 in our DFT code relaxed, mostly from a learned potential's proposal. Each element's binding energies are tied to one measured line, so the functionals' agreement on their size shows little, and it's their changes between members that test them. The runs have a frozen core, and on our test molecules r²SCAN's 2p shifts of Al, Si, P and S were on average 6 to 7% larger than all-electron PySCF's, by up to 0.6 eV, and some metals' were off by as large a share or more. A small shift whose initial- and final-state parts nearly cancel can be off by a larger one. A member with unlike atoms of an element gives the sort that its note names. Unless the quantity names an element, that atom can be of another element from one member to the next, as the one that binds comes first. Outside metals each face has its own zero, its vacuum level, so a change of binding energy between faces includes that of their potentials, and spectra wouldn't show it as it stands. Members can differ in their site and coverage, and their own records have the known errors."], "members": [{"member": "SiH3Cl", "note": "2p3/2 of Cl, bonded to 2 Hf of the surface; its sort is unchecked against measurements", "r²SCAN": 203.41, "HSE06": 203.41, "PBEsol": 203.47}, {"member": "SiCl4", "note": "2p3/2 of Cl, bonded to 2 Hf of the surface; its sort is unchecked against measurements", "r²SCAN": 203.48, "HSE06": 203.48, "PBEsol": 203.54}], "agreement": {"margin": 0.1, "all methods": {"on_each_member's_sign": {"agree": 2, "disagree": 0}, "on_each_pair's_order": {"agree": 0, "disagree": 0, "too_close_to_tell": 1}}, "HSE06 against r²SCAN": {"on_each_member's_sign": {"agree": 2, "disagree": 0}, "on_each_pair's_order": {"agree": 0, "disagree": 0, "too_close_to_tell": 1}, "mean_difference": 0.0, "mean_absolute_difference_as_percent_of_the_mean_size": 0.0, "mean_absolute_difference_in_changes_between_members_as_percent_of_their_mean_size": null}, "PBEsol against r²SCAN": {"on_each_member's_sign": {"agree": 2, "disagree": 0}, "on_each_pair's_order": {"agree": 0, "disagree": 0, "too_close_to_tell": 1}, "mean_difference": 0.06, "mean_absolute_difference_as_percent_of_the_mean_size": 0.0, "mean_absolute_difference_in_changes_between_members_as_percent_of_their_mean_size": null}}}]}